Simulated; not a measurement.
{"material": "amorphous Hf₀.₈Mg₀.₂O₁.₁N₀.₄₇ on 4H-SiC", "family": "amorphous insulators on GaN and silicon carbide", "design": {"channel": "4H-SiC", "host": "Hf", "guest": "Mg", "share": 0.2, "nitrogen": 0.3}, "what": "one cell of amorphous Hf₀.₈Mg₀.₂O₁.₁N₀.₄₇", "formula": "Hf32Mg8N18O45", "method": "Quenched from the melt with the learned potential PET-MAD, which also gave the vibrations, and relaxed with its cell in r²SCAN (our DFT code). The gap with vibrations is from one snapshot, so its difference from the gap at rest is noisy. A gap is at Γ. It passes over one filled level for every 20 anions, and up to as many empty ones that are spread over fewer than ten atoms. The optical permittivity is from r²SCAN in VASP.", "check_against_measurements": {"summary": "Barriers for holes were compared with 18 photoemission values from three groups, mostly of simple oxides on GaN. A change of insulator within one group's values was 0.63 eV off, against 1.03 eV for predicting no change, but among the metal oxides alone it was hardly better than predicting no change. Barriers for electrons failed the same check (1.6 eV off, no better than no change), and oxynitrides, the interface's own dipole and the other properties are unchecked.", "properties": {"barrier for holes": {"bar": "missed, with an error in a change of 0.63 eV, where 0.5 was allowed and predicting no change gives 1.03", "least_change_taken_as_resolved": "0.65 eV"}}, "failed": {"barrier for electrons": "an error in a change of 1.63 eV, against a bar of 0.50 and 1.60 for predicting no change"}}, "known_limit": "Against 12 measured cases on GaN and SiC, ten of this method's conduction edges were within about 0.8 eV, as often high as low. MgO's was about 3 eV too low, and that of an oxide of Al and Ti 1.5 eV too high. So a change in the barrier for electrons between insulators was no better than predicting none.", "caveats": ["By our own rule, a cell is partly crystallised if its cations' strongest Bragg peak is over half a perfect crystal's. Glassy ones have 0.15 to 0.4 of it, and some lie between.", "The hybrid's gaps of these glasses can miss those of real films by about 2 eV either way. Silica's is 9.9 eV against a measured 8.9 (Afanas'ev and Stesmans, 2000), and MgO's barriers on GaN are 2.3 eV for holes and 0.1 for electrons, against a measured 1.2 and 2.8 (Supardan and colleagues, 2019)."], "quench_ps": 13.8, "partly_crystallised": false, "density_g_cm3": 8.598, "optical_permittivity_zz": 4.756, "gap_ev": {"r2scan": 3.395, "hse06": 4.216, "dielectric_dependent_pbe0": 4.644, "dielectric_dependent_pbe0_with_vibrations": 4.293}, "cations": {"Hf": {"anions_around": 6.0, "median_bond_angstrom": 2.132}, "Mg": {"anions_around": 4.875, "median_bond_angstrom": 2.061}}, "largest_force_left_ev_angstrom": 0.039, "structure_from_learned_potential": {"lattice_angstrom": [[10.99, 0.0, 0.0], [0.0, 10.99, 0.0], [0.0, 0.0, 10.99]], "sites_fractional": [["N", 0.3511, 0.9114, 0.5903], ["Hf", 0.9469, 0.9913, 0.1245], ["Hf", 0.1937, 0.0284, 0.5757], ["O", 0.597, 0.9557, 0.6324], ["Hf", 0.6214, 0.1249, 0.7113], ["O", 0.9626, 0.3696, 0.5688], ["O", 0.6535, 0.8018, 0.4464], ["Hf", 0.1478, 0.2406, 0.0982], ["O", 0.7688, 0.6325, 0.6176], ["O", 0.7545, 0.7177, 0.24], ["Hf", 0.1388, 0.2355, 0.8111], ["O", 0.4286, 0.5009, 0.8637], ["O", 0.0514, 0.3338, 0.2681], ["O", 0.9264, 0.5474, 0.081], ["Mg", 0.139, 0.2032, 0.3611], ["Hf", 0.4717, 0.5799, 0.6955], ["O", 0.0046, 0.8377, 0.2442], ["N", 0.8157, 0.9912, 0.2864], ["Hf", 0.5779, 0.6392, 0.1422], ["N", 0.9887, 0.1453, 0.7536], ["O", 0.47, 0.0475, 0.105], ["Hf", 0.9334, 0.659, 0.2206], ["O", 0.3472, 0.4472, 0.6208], ["Mg", 0.629, 0.2916, 0.4457], ["N", 0.1011, 0.8743, 0.7073], ["O", 0.772, 0.0436, 0.8264], ["O", 0.4653, 0.2717, 0.0348], ["O", 0.3625, 0.5034, 0.2386], ["O", 0.1289, 0.8774, 0.454], ["O", 0.5742, 0.4569, 0.0925], ["Hf", 0.0526, 0.4932, 0.9453], ["Hf", 0.1397, 0.4499, 0.6081], ["Hf", 0.4105, 0.1176, 0.9446], ["N", 0.296, 0.9185, 0.2237], ["O", 0.544, 0.0153, 0.8527], ["O", 0.0036, 0.2889, 0.9649], ["O", 0.5024, 0.7651, 0.265], ["Hf", 0.7999, 0.4377, 0.6586], ["N", 0.0026, 0.9359, 0.9591], ["Hf", 0.7496, 0.1742, 0.2341], ["Mg", 0.6803, 0.9874, 0.973], ["O", 0.422, 0.6824, 0.0492], ["N", 0.3107, 0.7093, 0.4272], ["O", 0.5727, 0.2071, 0.2716], ["O", 0.7204, 0.4384, 0.4962], ["Hf", 0.015, 0.6925, 0.7525], ["Hf", 0.723, 0.6164, 0.4286], ["O", 0.8724, 0.7873, 0.4813], ["Mg", 0.3125, 0.628, 0.9123], ["Hf", 0.4497, 0.8705, 0.7566], ["Hf", 0.4171, 0.8635, 0.0858], ["O", 0.1703, 0.4333, 0.077], ["Hf", 0.944, 0.9383, 0.4218], ["Hf", 0.7271, 0.649, 0.8278], ["N", 0.344, 0.7047, 0.7351], ["Hf", 0.7369, 0.8331, 0.614], ["O", 0.7972, 0.3418, 0.2128], ["O", 0.526, 0.6364, 0.5245], ["Hf", 0.387, 0.0761, 0.2743], ["Mg", 0.1671, 0.8623, 0.9038], ["N", 0.043, 0.0991, 0.4821], ["N", 0.8038, 0.1076, 0.0615], ["N", 0.2961, 0.2476, 0.2199], ["N", 0.0951, 0.6221, 0.6045], ["Hf", 0.8467, 0.208, 0.8972], ["Hf", 0.23, 0.7553, 0.596], ["O", 0.7377, 0.3455, 0.9414], ["O", 0.8981, 0.543, 0.806], ["Hf", 0.4614, 0.3494, 0.207], ["O", 0.6429, 0.4901, 0.7645], ["Hf", 0.1894, 0.456, 0.2656], ["Hf", 0.1942, 0.7919, 0.308], ["Mg", 0.4383, 0.5534, 0.3936], ["Hf", 0.5535, 0.3824, 0.9146], ["Hf", 0.9041, 0.1802, 0.5801], ["Hf", 0.6638, 0.8815, 0.2699], ["N", 0.233, 0.168, 0.9519], ["O", 0.8438, 0.9939, 0.5886], ["N", 0.1312, 0.4161, 0.788], ["O", 0.7027, 0.6228, 0.0025], ["Hf", 0.9485, 0.9651, 0.7881], ["O", 0.8496, 0.7952, 0.7728], ["N", 0.1206, 0.6633, 0.9036], ["Hf", 0.3683, 0.2835, 0.535], ["N", 0.3462, 0.9098, 0.9209], ["N", 0.7638, 0.2569, 0.7009], ["O", 0.1176, 0.6249, 0.2551], ["O", 0.53, 0.2041, 0.5691], ["Hf", 0.4628, 0.8211, 0.4533], ["O", 0.2963, 0.1246, 0.4383], ["O", 0.4649, 0.3674, 0.4047], ["O", 0.8864, 0.5542, 0.3561], ["O", 0.0677, 0.1031, 0.1907], ["Mg", 0.7707, 0.4516, 0.0794], ["O", 0.5049, 0.2334, 0.8132], ["O", 0.2077, 0.3723, 0.4441], ["Mg", 0.8942, 0.3746, 0.3608], ["O", 0.5217, 0.9782, 0.3571], ["O", 0.2464, 0.1883, 0.6635], ["O", 0.6169, 0.8598, 0.0869], ["O", 0.8014, 0.2169, 0.4195], ["O", 0.603, 0.5487, 0.3051], ["N", 0.5926, 0.7462, 0.7562]]}, "structure_after_r2scan": {"lattice_angstrom": [[10.958, -0.041, -0.028], [-0.041, 11.102, 0.045], [-0.028, 0.045, 10.92]], "sites_fractional": [["N", 0.3518, 0.9099, 0.587], ["Hf", 0.9478, 0.9921, 0.1261], ["Hf", 0.1973, 0.028, 0.5754], ["O", 0.5974, 0.9565, 0.6332], ["Hf", 0.6202, 0.1255, 0.7111], ["O", 0.9629, 0.3691, 0.5681], ["O", 0.6515, 0.7992, 0.4467], ["Hf", 0.1475, 0.2413, 0.0978], ["O", 0.7691, 0.6318, 0.6185], ["O", 0.7561, 0.7185, 0.2385], ["Hf", 0.1393, 0.2343, 0.8096], ["O", 0.4279, 0.5002, 0.8641], ["O", 0.0501, 0.3346, 0.2685], ["O", 0.9267, 0.5454, 0.0811], ["Mg", 0.1405, 0.2049, 0.3605], ["Hf", 0.4721, 0.5817, 0.6963], ["O", 0.0036, 0.8372, 0.2439], ["N", 0.8182, 0.992, 0.2866], ["Hf", 0.5766, 0.638, 0.141], ["N", 0.9875, 0.1439, 0.7556], ["O", 0.4657, 0.0484, 0.1049], ["Hf", 0.9333, 0.6585, 0.2182], ["O", 0.3487, 0.4485, 0.6195], ["Mg", 0.6297, 0.2927, 0.4461], ["N", 0.0988, 0.8728, 0.7086], ["O", 0.7712, 0.0447, 0.8267], ["O", 0.4645, 0.2716, 0.0339], ["O", 0.3623, 0.502, 0.2376], ["O", 0.1293, 0.8776, 0.4546], ["O", 0.5726, 0.4576, 0.0908], ["Hf", 0.0525, 0.4931, 0.9434], ["Hf", 0.1407, 0.4525, 0.6076], ["Hf", 0.4085, 0.1187, 0.9438], ["N", 0.3012, 0.9168, 0.2323], ["O", 0.5419, 0.0167, 0.8527], ["O", 0.0039, 0.2897, 0.9638], ["O", 0.5037, 0.7643, 0.2625], ["Hf", 0.8006, 0.4369, 0.6603], ["N", 0.9998, 0.9319, 0.9618], ["Hf", 0.7493, 0.1755, 0.2357], ["Mg", 0.6798, 0.989, 0.9726], ["O", 0.4222, 0.6857, 0.0472], ["N", 0.3069, 0.7062, 0.4269], ["O", 0.5714, 0.207, 0.271], ["O", 0.7221, 0.4385, 0.4964], ["Hf", 0.0126, 0.6934, 0.7509], ["Hf", 0.7252, 0.6166, 0.4298], ["O", 0.8702, 0.7879, 0.4818], ["Mg", 0.3128, 0.6263, 0.9124], ["Hf", 0.4511, 0.8702, 0.7554], ["Hf", 0.4186, 0.8651, 0.0876], ["O", 0.1705, 0.433, 0.0764], ["Hf", 0.9458, 0.9378, 0.4249], ["Hf", 0.7279, 0.6492, 0.8273], ["N", 0.3455, 0.7059, 0.7361], ["Hf", 0.7347, 0.8347, 0.6138], ["O", 0.7939, 0.3422, 0.2143], ["O", 0.5224, 0.6366, 0.5238], ["Hf", 0.3912, 0.0766, 0.2769], ["Mg", 0.1659, 0.8594, 0.904], ["N", 0.0447, 0.0989, 0.483], ["N", 0.8048, 0.1083, 0.0625], ["N", 0.2961, 0.2476, 0.2205], ["N", 0.094, 0.6227, 0.605], ["Hf", 0.8471, 0.2087, 0.8979], ["Hf", 0.2296, 0.7546, 0.5957], ["O", 0.7377, 0.3449, 0.9412], ["O", 0.898, 0.5431, 0.8066], ["Hf", 0.4597, 0.3489, 0.2063], ["O", 0.6421, 0.4912, 0.7646], ["Hf", 0.1879, 0.4576, 0.2639], ["Hf", 0.1907, 0.7922, 0.3077], ["Mg", 0.4371, 0.5496, 0.3955], ["Hf", 0.5524, 0.3814, 0.9131], ["Hf", 0.9057, 0.1799, 0.5795], ["Hf", 0.669, 0.8797, 0.2706], ["N", 0.2308, 0.1666, 0.9526], ["O", 0.8449, 0.9933, 0.5886], ["N", 0.1318, 0.4141, 0.7867], ["O", 0.7039, 0.6244, 0.0032], ["Hf", 0.9475, 0.9645, 0.7898], ["O", 0.848, 0.7954, 0.7728], ["N", 0.1198, 0.6619, 0.9026], ["Hf", 0.3682, 0.2848, 0.5358], ["N", 0.3455, 0.9113, 0.9212], ["N", 0.7647, 0.2569, 0.7008], ["O", 0.1172, 0.625, 0.2533], ["O", 0.5299, 0.2045, 0.5687], ["Hf", 0.4605, 0.8178, 0.4455], ["O", 0.2979, 0.1261, 0.4396], ["O", 0.4662, 0.3669, 0.4048], ["O", 0.8875, 0.5551, 0.3556], ["O", 0.0692, 0.1034, 0.191], ["Mg", 0.7694, 0.4517, 0.0792], ["O", 0.505, 0.2334, 0.8123], ["O", 0.2081, 0.3717, 0.4447], ["Mg", 0.8941, 0.3764, 0.3622], ["O", 0.5275, 0.9774, 0.3545], ["O", 0.2492, 0.1854, 0.6663], ["O", 0.6172, 0.865, 0.0875], ["O", 0.8003, 0.2164, 0.4205], ["O", 0.6032, 0.5508, 0.3059], ["N", 0.5936, 0.7465, 0.7539]]}, "run_times": ["r²SCAN and HSE06 on the channel's crystal in our DFT code (8 atoms): 8 s on 16 vCPUs (Intel Xeon).", "melt, quench and vibrations of the glass with PET-MAD, 6 runs (103 atoms): 2,665 to 5,043 s each on 4 vCPUs (AMD EPYC).", "r²SCAN relaxation of the glass in our DFT code, 6 runs (103 atoms): 160 to 564 s each on 16 vCPUs (AMD EPYC, Intel Xeon).", "levels of the glass in our DFT code, once with HSE06 and twice with dielectric-dependent PBE0, 6 runs (103 atoms): 505 to 885 s each on 16 vCPUs (AMD EPYC, Intel Xeon).", "melt and quench of the insulator on the channel with PET-MAD, 10 runs (281 atoms): 1,084 to 1,860 s each on 16 vCPUs (AMD EPYC).", "r²SCAN relaxation of the stack in our DFT code, 10 runs (377 atoms): 238 to 1,096 s each on 16 vCPUs (Intel Xeon)."]}